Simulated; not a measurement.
{"material": "amorphous Si₅₈Al₁₅B₁₄Sr₁₃ oxynitride with 36% N", "nominal_atomic_percent": {"Al": 6.09, "B": 5.69, "N": 21.38, "O": 38.0, "Si": 23.56, "Sr": 5.28}, "how_its_cells_were_made": "The learned potential PET-MAD-S 1.6 cooled 6 melts of about 100 atoms (starting temperature 3900 to 4400 K) at 110 to 120 K/ps, with its pressure corrected to DFT's, to 45% of their starting temperature, and then to 300 K in a few ps. VASP, in r²SCAN+rVV10 without spin, then relaxed each glass's atoms and volume at 0 K. Springs kept the hot anions from pairing. So fast a quench leaves more disorder than a real glass has, and the composition may really crystallise or unmix.", "cell": "Number 6 of 6. One cell's values scatter about the glass's.", "atoms_in_the_cell": {"Al": 6, "B": 5, "N": 21, "O": 37, "Si": 23, "Sr": 6}, "structure": {"method": "A learned potential's quench, last relaxed in r²SCAN+rVV10 by our DFT code.", "cubic_cell_side_angstrom": 10.934, "positions_angstrom": {"Al": [[1.8, 1.27, 3.15], [6.86, 0.01, 7.62], [4.99, 3.91, 5.62], [0.96, 6.64, 3.19], [2.83, 4.26, 1.86], [9.47, 6.66, 0.9]], "B": [[8.77, 8.83, 7.53], [6.28, 5.83, 10.04], [7.96, 4.25, 1.71], [4.16, 7.39, 6.47], [7.14, 9.69, 5.6]], "N": [[5.88, 7.28, 2.76], [9.8, 3.7, 9.51], [8.7, 1.65, 4.92], [2.18, 5.34, 3.17], [7.3, 5.19, 9.22], [8.44, 1.06, 7.66], [0.8, 9.21, 6.31], [8.77, 5.0, 0.8], [2.06, 0.17, 4.74], [1.43, 10.57, 8.7], [2.31, 3.98, 0.21], [0.09, 1.67, 2.94], [0.36, 6.75, 4.93], [7.57, 9.26, 6.86], [9.71, 9.65, 8.25], [4.97, 5.11, 9.81], [1.45, 3.35, 8.49], [7.37, 10.53, 9.46], [5.98, 9.41, 0.93], [10.87, 5.46, 7.49], [6.11, 6.7, 0.2]], "O": [[9.69, 6.44, 9.91], [4.92, 0.33, 10.35], [3.55, 2.2, 9.21], [6.97, 8.99, 4.43], [8.25, 2.9, 1.83], [5.18, 0.64, 7.78], [3.28, 7.0, 0.06], [10.92, 0.88, 6.31], [6.08, 2.63, 9.24], [4.52, 5.11, 1.72], [6.92, 1.06, 0.67], [10.05, 3.12, 6.91], [5.04, 7.6, 5.4], [10.87, 7.06, 1.86], [8.69, 0.44, 2.52], [10.03, 0.6, 10.12], [0.66, 7.8, 8.59], [6.61, 0.07, 5.62], [2.59, 2.89, 3.19], [2.77, 7.34, 6.19], [4.6, 7.11, 7.66], [6.47, 1.46, 3.29], [1.9, 8.51, 3.88], [5.35, 5.11, 4.39], [6.98, 4.75, 2.47], [10.27, 10.39, 4.27], [2.63, 10.78, 2.33], [3.24, 3.76, 5.53], [9.04, 5.3, 5.37], [5.51, 4.44, 7.23], [6.03, 2.56, 5.54], [8.31, 7.91, 1.28], [4.37, 9.5, 3.8], [1.46, 1.52, 10.66], [0.69, 4.14, 5.13], [0.87, 9.93, 0.34], [9.09, 7.46, 7.52]], "Si": [[2.82, 9.94, 3.72], [7.5, 1.46, 2.06], [5.68, 5.58, 2.91], [6.41, 10.63, 10.84], [8.82, 4.87, 10.01], [6.64, 7.94, 1.26], [5.51, 8.36, 4.04], [0.47, 9.38, 8.02], [9.75, 0.99, 3.7], [2.13, 4.12, 4.36], [4.5, 6.02, 0.25], [0.54, 10.6, 5.38], [4.96, 1.44, 9.16], [0.73, 0.13, 10.15], [9.45, 1.7, 6.5], [8.93, 0.1, 8.99], [6.97, 1.51, 4.84], [10.59, 5.36, 5.69], [5.93, 4.16, 8.76], [10.8, 3.82, 8.19], [2.18, 2.86, 9.93], [1.44, 7.9, 5.45], [10.32, 6.78, 8.37]], "Sr": [[10.18, 9.5, 1.9], [2.46, 1.55, 7.04], [3.32, 9.47, 0.21], [7.16, 6.36, 6.41], [2.64, 5.9, 8.65], [10.62, 2.93, 0.82]]}}, "density": {"method": "The volume that VASP's r²SCAN+rVV10 gave after the learned potential's quench.", "known_error": "It was 4% from the measured density (root mean square) in 45 oxide glasses and dense films.", "g_per_cm3": 2.89}, "thermal_conductivity": {"method": "Calculated by the harmonic theory of Allen and Feldman, in r²SCAN+rVV10 without spin, by our plane-wave PAW DFT code. That relaxed the cell's atoms again at its volume, to 0.003 eV/Å, and found its force constants by perturbation theory, at 500 eV and Γ. They were interpolated to 4×4×4 wavevectors, with the long-ranged forces of the Born charges. A mode's diffusivity sums its couplings to the others by the heat flux, and we gave that sum's delta function a Gaussian's standard deviation of 1.6 meV, which is four spacings of the lower half of the modes. The modes have Bose–Einstein statistics, and the structure is frozen at every temperature. Anharmonicity, the long free paths of sound waves, any electrons' heat and a film's interfaces are left out.", "known_error": "It usually reads low, and it failed its check on films. For about 55 bulk oxide glasses at room temperature, it gave a median 0.8 of the measured value, and 0.65 to 1.1 for eight in ten. About a quarter of those were measured as diffusivities, which we multiplied by our own heat capacities. For 19 oxide and nitride films the median was 0.8 too, but that range was 0.5 to 1.6, and it predicted the changes between one laboratory's films no better than assuming none. In–Zn and In–Ga–Zn oxides read 0.45 to 0.75, and no oxide of Hf or Zr could be checked. Other temperatures are nearly unchecked, and the cold values can be much lower still, as Si₃N₄'s was at 100 K.", "at_300_k_w_per_m_k": 0.857, "along_x_y_and_z_at_300_k_w_per_m_k": [0.8, 0.878, 0.893], "by_temperature_w_per_m_k": {"100 K": 0.389, "150 K": 0.564, "200 K": 0.692, "250 K": 0.787, "300 K": 0.857, "400 K": 0.953, "500 K": 1.01, "600 K": 1.05}}, "dielectric_response": {"method": "Perturbation theory in r²SCAN+rVV10 by our DFT code, on a shifted 2×2×2 mesh, with the ions' part from the harmonic modes at Γ. One soft mode can dominate that part in a cell.", "known_error": "These weren't themselves checked against measurements. In 356 oxide cells both constants were a median 2% above those of a method in VASP, whose static constant erred by about 25% against measured oxides. That one was 1.6 to 1.8 times too high for five of nine films with much La or Zr, and only 0.4 to 0.6 of the four highest measured constants, those of Nb₂O₅, SrTa₂O₆, LaLuO₃ and a bismuth borate.", "electronic_dielectric_constant": 2.88, "static_dielectric_constant": 7.07, "mean_born_charges_e": {"Al": 2.62, "B": 2.08, "N": -2.13, "O": -1.84, "Si": 3.13, "Sr": 2.47}}, "run_times": ["r²SCAN+rVV10 relaxation, perturbation theory with a field and Allen–Feldman sums in our DFT code (98 atoms): 503 s on 16 vCPUs (AMD EPYC)."]}